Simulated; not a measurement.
{"formula": "AuGa2", "space_group": "Fm-3m", "property": "relaxed structure and ground state", "method": {"name": "PBE", "program": "dft", "in_general": "The crystal is relaxed with density functional theory in a plane-wave PAW code, using PBE, a GGA functional, with spin. DFT starts from a learned potential's guess (PET-MAD or PET-OMat) where that lies near the starting structure, and from the starting structure too where the guess goes far. A few collinear magnetic orders are tried wherever a moment survives, and the relaxation keeps the starting symmetry unless such an order lowers it. All this is at 0 K, for perfectly ordered crystals, without zero-point energy, spin–orbit coupling, a Hubbard U or long-range dispersion forces."}, "structure": {"cell": {"a": 6.21}, "sites": [["Au", "4a", 0, 0, 0], ["Ga", "8c", 0.25, 0.25, 0.25]], "relaxed_in": "PBE", "starting_structure": "a measured one from the Crystallography Open Database", "before_relaxation": {"space_group": "Fm-3m", "cell": {"a": 6.063}, "sites": [["Au", "4a", 0, 0, 0], ["Ga", "8c", 0.25, 0.25, 0.25]]}}, "values": {"volume_Å3_per_atom": 19.96, "density_g_per_cm3": 9.33, "formation_energy_eV_per_atom": -0.241, "band_gap_eV": 0.0, "magnetic_order": "none"}, "measured": ["Measured at an unlisted temperature: a = 6.063 Å (Wyckoff, Crystal Structures, volume 1, 1963; COD 9009000). The relaxed volume is 7.5% larger."], "notes_on_the_results": {"notes": ["Relaxed AuGa₂: space group Fm-3m, 3 atoms in the primitive cell, 19.96 Å³ per atom, 9.33 g/cm³", "Neighbours: Au has 8 Ga at 2.69 Å [cube]. Ga has 4 Au at 2.69 Å and 6 Ga at 3.10 Å.", "Formation energy: −0.241 eV per atom, from fcc Au (space group Fm-3m) and α-Ga (space group Cmce).", "Magnetism: no moments. No lower state came from starting with parallel spins.", "Band gap (PBE): none, so it is a metal. The density of states at the Fermi level, averaged over about 0.1 eV, is 0.33 per eV per atom."]}, "run_times": {"this_calculation": ["PBE single point, 4 runs (3 atoms): from 3 s to 5 s (both of those: 8×8×8 k-mesh, spin-polarised, light settings) on 4 vCPUs (AMD EPYC), summing to 15 s.", "PBE relaxation, 2 runs (3 atoms, 5 steps): 5 s (9×9×9 k-mesh) and 5 s (15×15×15 k-mesh) on 4 vCPUs (AMD EPYC).", "PBE single point with band energies (3 atoms, 9×9×9 k-mesh, bands at 132 k-points): 6 s on 4 vCPUs (AMD EPYC).", "Together these used 2.1 vCPU-minutes."]}}